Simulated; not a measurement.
{"property": "XPS core-level shifts at a defect", "host": "wurtzite ZnO", "formula": "ZnO", "space_group": "P6_3mc", "defect": "Pb on a site of Zn", "symbol": "Pb_Zn(+2)", "charge": 2, "series": ["Core-level shifts of the host's atoms around a guest on a site of Zn in wurtzite ZnO"], "method": "Every value is calculated by DFT, and not measured, in the plane-wave PAW program VASP 6.6.1. The cell has 140 sites, on a lattice from r²SCAN in our DFT code, with one mean-value k-point, a cutoff of 410 eV, a finer grid for the density than usual and the PAW files O, Pb_d and Zn. The start is the lowest state of this charge in an earlier search of many sites, shapes and spins, in r²SCAN and HSE06. Its relaxation is in the meta-GGA r²SCAN, as a closed shell. That state's bonds, charges and core levels are used to choose at most three atoms, within 5.5 Å of the defect. On that structure, r²SCAN, the screened hybrid HSE06 and the GGA PBEsol give each one's binding energy as the difference of two total energies (ΔSCF), without and with a whole core hole. Its electron leaves the cell, the valence electrons relax, and the atoms and the other core electrons are held. The hole has no spin, and there is no spin–orbit coupling. Such an energy holds a constant of the PAW file, so only its shift is given, from a reference in the same supercell. Our own code aligns each cell with the perfect one by its far atoms' core levels, and takes out the potential of a charged defect's images, as Kumagai and Oba's point charges (Phys. Rev. B 89, 195205) in the crystal's calculated static permittivity. Bader charges are from critic2, with the smooth valence density summed in the whole density's basins, so they can differ from all-electron ones. The warm-ups start from neutral atoms' density, which in a charged cell draws a harmless warning from VASP's mixer (BRMIX).", "definitions": "A positive shift is to a higher binding energy. It's that between two peaks of one sample, with one Fermi level, in the limit of few defects. A defect that moves the Fermi level also moves all the peaks together, which isn't counted. A charged defect's own potential is counted, with no screening by free carriers or by a nearby defect of the other sign. The initial-state part is from the Kohn–Sham core level in the ground state, and the screening part is the rest, which is negative where the electrons screen the hole better than at the reference. The final state is the one that an SCF with a closed shell reached, and there are no satellites, widths or intensities. Few atoms lie beside a dilute defect, so a shift doesn't show that its peak could be seen. A small v is a vacancy.", "lab_check": "This method missed its lab check, whose mark was a mean miss of 25%. On 36 shifts of a host's atom with one or two known bonds changed, r²SCAN's mean miss was 0.63 eV, or 56% of the measured shifts' mean size (59% in HSE06 and 52% in PBEsol). Of the 34 that were measured at 0.3 eV or more, it gave 33 the right sign and 1 almost no shift, but it gave the smaller shift of Si–H in silicon the wrong sign. All are lines of O, C, Si, Ge or As, so no metal's line was checked, and none was measured at a lone defect in a bulk crystal. They are of the same bond at a surface, at an interface or in a film, where its strain, screening and charge differ. Our shift was too large in 13 of the 14 where our defect was charged (mostly O–H), and too small in 15 of the 22 where it was neutral. On 6 shifts between two forms of a guest, mostly in heavily doped or implanted samples, r²SCAN's mean miss was 2.55 eV (89%), with every sign right. Most of that miss is from two shifts in SiO₂ between forms of opposite charge, which it made about 2.5 times too large.", "known_error": "In our tests in r²SCAN, a cell about twice as large moved 35 shifts at 16 charged defects by a mean 0.02 eV (1.5% of their mean size) and at most 0.08, and 12 shifts at 6 neutral ones by a mean 0.04 eV (6%) and at most 0.15, at a deep defect in silicon. A cutoff of 600 eV with harder PAW files for the light elements moved 20 shifts by a mean 0.01 eV (0.7%). Like atoms' core levels in the perfect cells differ by up to 0.04 eV, and mostly by under 0.01, so a shift of under 0.1 eV means little. Searching 47 defects again, with three times the random moves, found a state that was over 0.1 eV lower at 5 of their 154 stable charges (3%), all in oxides.", "notes": ["Pb's PAW file holds its 5s and 5p shells frozen. It wasn't tested, but in our tests on gas molecules such files made W's and Pt's 4f shifts 31 and 4% larger than all-electron ΔSCF's in PySCF."], "lines": [{"line": "Pb 4f", "atom": "Pb1", "which": "the defect's own Pb", "neighbours_in_r²SCAN": "4 O at 2.09 to 2.11 Å", "Bader_charge_in_r²SCAN_e": 1.89, "against": "the line of Pb_Zn(0) in the same crystal", "no_value": {"r²SCAN": "With the core hole, a level was partly filled."}}, {"line": "O 1s", "atom": "O4", "which": "the O whose bonds the defect changes most, or one of several such, which is on or near a site of its own, 2.1 Å from the nearest part of the defect", "neighbours_in_r²SCAN": "3 Zn at 2.04 to 2.07 Å and 1 Pb at 2.09 Å", "Bader_charge_in_r²SCAN_e": -1.16, "against": "the line of O in the perfect crystal", "no_value": {"r²SCAN": "With the core hole, the far atoms feel about half of the usual charge or less, by a rough test of ours. So unless a filled defect level is only polarised, the valence band may have given the defect much of an electron, leaving a hole spread over the cell, whose energy this cell can't give."}}, {"line": "Zn 2p", "atom": "Zn9", "which": "of the Zn at and around the defect, the one with the largest initial-state shift, which is on or near a site of its own, 3.3 Å from the nearest part of the defect", "neighbours_in_r²SCAN": "4 O at 1.93 to 2.07 Å", "Bader_charge_in_r²SCAN_e": 1.28, "against": "the line of Zn in the perfect crystal", "shift_eV": {"r²SCAN": 0.96, "HSE06": 1.02, "PBEsol": 0.9}, "agreement_between_methods": "The three methods agree on the sign. They span 0.12 eV, or 12% of their mean size.", "parts_in_r²SCAN_eV": {"initial_state": 1.05, "screening": -0.09}, "alignment_and_images_included_in_r²SCAN_eV": 0.83, "reference_sites_in_r²SCAN": [{"neighbours": "4 O at 1.97 to 1.98 Å", "Bader_charge_e": 1.27}]}], "structure_in_r²SCAN": {"shape": "One Pb lies on a 4-fold site of Zn, with 4 O at 2.09 to 2.11 Å.", "largest_force_eV_per_Å": 0.03, "triplet_above_the_closed_shell_at_this_structure_and_k_point_eV": 1.18, "nearest_and_most_shifted_atoms": {"columns": "atom, x, y and z (Å from the defect's middle), Bader charge (e), and initial-state shift (eV; O 1s, Pb 4f and Zn 2p) from its own site in the perfect crystal, or for one of the defect's own atoms from its reference", "rows": ["Pb1 0.000 0.000 0.000 +1.89 +2.02", "O2 1.732 1.002 -0.593 -1.16 +1.93", "O3 0.000 -2.000 -0.595 -1.16 +1.93", "O4 -1.732 1.003 -0.594 -1.16 +1.94", "O5 0.000 0.002 2.110 -1.17 +1.87", "O6 0.000 0.005 -3.027 -1.27 +1.11", "Zn7 0.000 -1.940 -2.661 +1.28 +1.04", "Zn8 1.682 0.978 -2.659 +1.28 +1.04", "Zn9 -1.682 0.978 -2.659 +1.28 +1.05", "Zn10 3.358 -0.025 0.100 +1.28 +0.98", "Zn11 -3.359 -0.025 0.097 +1.28 +0.98", "Zn12 1.656 2.928 0.100 +1.28 +0.98", "Zn13 -1.707 -2.899 0.090 +1.28 +0.98", "Zn14 -1.656 2.929 0.101 +1.28 +0.98", "Zn15 0.000 -1.948 2.746 +1.28 +0.98", "Zn16 1.706 -2.901 0.090 +1.28 +0.98"]}, "references": {"Pb_Zn(0)": "One Pb lies on a 4-fold site of Zn, with 4 O at 2.30 to 2.35 Å."}, "primitive_cell_Å": ["3.2354 0.0000 0.0000", "-1.6177 2.8020 0.0000", "0.0000 0.0000 5.2115"], "supercell_matrix": [[2, 4, -1], [1, -3, -1], [-4, -3, -1]], "nearest_image_Å": 12.4}, "run_times": ["r²SCAN relaxation in VASP, with core levels and a triplet's single point, 2 runs (140 atoms): 858 to 1,253 s each on 16 vCPUs (AMD EPYC).", "r²SCAN relaxation of the perfect cell in VASP, with core levels (140 atoms): 606 s on 16 vCPUs (AMD EPYC).", "r²SCAN single point in VASP, and its Bader charges in critic2, 3 runs (140 atoms): 350 to 525 s each on 16 vCPUs (AMD EPYC, Intel Xeon).", "r²SCAN single points without a core hole and with each, in VASP, from a semilocal warm-up, 4 runs (140 atoms): 462 to 1,655 s each on 16 vCPUs (AMD EPYC).", "HSE06 single point without a core hole, in VASP, from a semilocal warm-up, 2 runs (140 atoms): 999 to 1,453 s each on 16 vCPUs (Intel Xeon).", "HSE06 single point with a core hole, in VASP, from a semilocal warm-up, 2 runs (140 atoms): 1,057 to 1,398 s each on 16 vCPUs (AMD EPYC, Intel Xeon).", "PBEsol single points without a core hole and with each, in VASP, from a semilocal warm-up, 2 runs (140 atoms): 560 to 677 s each on 16 vCPUs (AMD EPYC).", "PBEsol single point without a core hole, in VASP, from a semilocal warm-up (140 atoms): 241 s on 16 vCPUs (AMD EPYC)."]}